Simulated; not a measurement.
{"formula": "EuOI", "space_group": "P4/nmm", "property": "Bader charges", "method": {"name": "r²SCAN+rVV10, with Bader's analysis of the density", "program": "our DFT code", "known_error": "In our tests on over 100 crystals, our DFT code's and VASP's mean charges of an element differed by 0.01 e in the median, and by about 0.3 e at most, in perchlorates, where our DFT code's match a calculation with all the electrons."}, "notes": ["A Bader charge is not an oxidation state: in a salt it's usually smaller, and in an alloy it also counts how the atoms share the space.", "Our own script averages the atoms' charges, and gives any maximum of the density on a bond between two like atoms of a non-metal or metalloid to those atoms.", "Electrons between the atoms, as in an electride, count as an atom's unless the density has a maximum there.", "The values leave out spin–orbit coupling.", "The remaining notes are on the crystal's structure and ground state.", "r²SCAN can make the volume of a compound of divalent Eu 5% too small. It also binds trivalent Eu too weakly, by about 0.6 eV for each Eu atom beyond its usual error, in our test against measurement."], "caution": "The crystal's structure or ground state is in some doubt; see the notes after the results.", "structure": {"origin_choice": 2, "cell": {"a": 3.98, "c": 9.267}, "sites": [["Eu", "2c", 0.25, 0.25, 0.1236], ["O", "2a", 0.75, 0.25, 0], ["I", "2c", 0.25, 0.25, 0.6694]], "relaxed_in": "r²SCAN+rVV10", "starting_structure": "a measured one from the Crystallography Open Database"}, "values": {"mean_charges_e": {"Eu": 1.95, "O": -1.3, "I": -0.65}, "mean_basin_volumes_Å3": {"Eu": 16.7, "O": 12.8, "I": 43.9}}, "ground_state": {"method": "r²SCAN+rVV10", "program": "our DFT code", "energy_above_hull_meV_per_atom": 0, "magnetic_order": "ferromagnetic"}, "notes_on_the_results": {"notes": ["The remaining notes are on the crystal's structure and ground state.", "Its Eu has a moment of about 6 μB, which marks it as trivalent, or nearly so. The real trivalent ion has no moment in its ground state, since its orbital moment, which is left out here, cancels its spin. r²SCAN+rVV10 also puts its one empty majority-spin 4f level at or just above the Fermi level, which closes any real gap or makes it far too narrow.", "r²SCAN puts europium's filled 4f states too high, which often closes a gap, and then makes its magnetic order unreliable. In that functional the crystal's electrons nearly fill whole bands, so the real one may well be a semiconductor.", "Spin–orbit coupling takes the ground state's density of states at the Fermi level from 0.68 to 0.99 per eV per atom. So large a change may come from a sharp peak, and is then unreliable.", "r²SCAN+rVV10 can choose the wrong magnetic order in a metal."]}, "run_times": {"this_property": ["Our DFT code, r²SCAN+rVV10 single point with Bader charges (6 atoms, 588 k-points, spin-polarised): 70 s on 4 vCPUs (AMD EPYC)."]}}